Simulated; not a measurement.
{"formula": "In2O(TeO3)2", "space_group": "C2/c", "property": "spin–orbit splittings at the band edges", "method": {"name": "r²SCAN with spin–orbit coupling", "program": "dft", "known_error": "In our tests on 11 semiconductors with no atom heavier than tellurium, r²SCAN's split-off energies were typically 5% under the measured ones (in Carrier and Wei, arXiv:cond-mat/0403409), while its gaps are usually too narrow, and its spin splittings have had only one test against measurement (Sakano et al., arXiv:1205.3005)."}, "notes": ["The bands, and so the gap, were made self-consistent with spin–orbit coupling, with no atom moved.", "The crystal has an inversion, which with time reversal keeps every level twofold, so no band's spins are split.", "Coordinates of k are in the reciprocal axes of the conventional cell.", "The remaining notes are on the crystal's structure and ground state.", "The gap in r²SCAN is typically 20 to 30% too narrow, by our tests."], "structure": {"cell": {"a": 9.394, "b": 8.201, "c": 9.957, "beta": 115.02}, "sites": [["In", "8f", 0.1326, 0.0752, 0.441], ["Te", "8f", 0.214, 0.2536, 0.8015], ["O", "4e", 0, 0.9272, 0.25], ["O", "8f", 0.0991, 0.1209, 0.0789], ["O", "8f", 0.1913, 0.4264, 0.0791], ["O", "8f", 0.2237, 0.2874, 0.3573]], "relaxed_in": "r²SCAN", "starting_structure": "a calculated one from the Alexandria database"}, "values": {"r²SCAN_gap_without_the_coupling_eV": 3.13, "r²SCAN_gap_with_the_coupling_eV": 3.11, "valence_top_at": "Γ", "conduction_bottom_at": "near k = (0.24, 0.01, 0.33)", "valence_spin_splitting_meV": 0, "valence_spin_splitting_coefficient_α_eV_Å": 0, "conduction_spin_splitting_meV": 0, "conduction_spin_splitting_coefficient_α_eV_Å": 0}, "ground_state": {"method": "r²SCAN", "program": "dft", "energy_above_hull_meV_per_atom": 96, "magnetic_order": "none"}, "notes_on_the_results": {"notes": ["Without the coupling, neither edge is a threefold level that lies clear of the other bands, so no split-off energy is given."]}, "run_times": {"this_property": ["r²SCAN+SOC single point with band energies (22 atoms, 30 k-points, with a search for the band edges over many further k-points): 27 s on 16 vCPUs (AMD EPYC)."]}}